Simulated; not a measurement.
{"formula": "Ba2In2O5", "space_group": "Ima2", "property": "band gap", "method": {"name": "HSE06, without phonons or spin–orbit coupling, but for the values that name the coupling", "program": "dft", "known_error": "In our tests on 31 oxides and halides of Zn, Cd, Ga, In, Ge, Sn or Sb, HSE06's gap was nearly always narrower than the measured one, by 0.55 eV on average."}, "notes": ["Coordinates of k are in the reciprocal axes of the conventional cell."], "caution": "The crystal's structure or ground state is in some doubt; see the notes after the results.", "structure": {"cell": {"a": 16.709, "b": 6.135, "c": 5.983}, "sites": [["Ba", "8c", 0.1089, 0.0152, 0], ["In", "4a", 0, 0, 0.4952], ["In", "4b", 0.25, 0.5632, 0.0263], ["O", "4b", 0.25, 0.6332, 0.3686], ["O", "8c", 0.008, 0.7459, 0.2488], ["O", "8c", 0.1371, 0.0537, 0.4741]], "relaxed_in": "r²SCAN", "starting_structure": "a calculated one from the Materials Project"}, "values": {"band_gap_eV": 2.19, "gap_type": "direct", "valence_top_at": "Γ", "conduction_bottom_at": "Γ", "least_direct_gap_eV": 2.19, "band_gap_with_spin_orbit_eV": 2.19}, "measured": ["The measured optical gap is 2.94 eV, at an unstated temperature, by diffuse reflectance spectroscopy, on a polycrystal, taken here to be of the form with space group Ima2 (Vlasov et al., Physical Chemistry Chemical Physics, 2019).", "A measured optical gap includes the effect of vibrations, which usually narrow it, by as much as 1 eV in the widest gaps. The exciton's binding lowers it too, and only some calculations include that. It can lie above a calculated one where the gap is indirect or forbidden, or where it is read from a Tauc plot, which depends on the kind of transition that is assumed."], "ground_state": {"method": "r²SCAN", "program": "dft", "energy_above_hull_meV_per_atom": 1, "band_gap_eV": 1.4, "magnetic_order": "none"}, "notes_on_the_results": {"notes": ["The valence bands are as high at the zone-boundary point k = (1, 0, 0), to within 0.01 eV.", "Spin–orbit coupling doesn't change the gap in r²SCAN on this structure, and so is taken not to change HSE06's.", "The remaining notes are on the crystal's structure and ground state.", "Learned potentials relaxed some other structures of this formula and put them higher, and DFT didn't calculate them, so one may still be lower."]}, "run_times": {"this_property": ["HSE06 single point (18 atoms, 64 k-points): 3.2 min on 16 vCPUs (AMD EPYC).", "r²SCAN+SOC single point with band energies (18 atoms, 32 k-points, with a search for the band edges): 5.1 min on 16 vCPUs (AMD EPYC).", "Together these used 2.2 vCPU-hours.", "Of these, the runs added for a study of the band edges with spin–orbit coupling used 81 vCPU-minutes."]}}